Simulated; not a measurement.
{"series": "Loss of Cl from AlClₙ(NMe2)₃₋ₙ as a radical, in the gas", "what_changes": "the number of Cl ligands, n", "about": "These values are gathered from the members' own records, and the series may have further members that aren't given here. A pair of members is compared in the methods that have both. The methods disagree on it if two put it in opposite orders, each by more than any stated margin, and it's otherwise too close to tell if one is within that margin. Signs are counted likewise. A percentage is null where the mean size is within the margin. Agreement between methods doesn't show that they're right.", "quantities": [{"quantity": "the reaction's enthalpy at 298 K, in kJ/mol", "methods_and_checks": ["Single points, in Gaussian bases, on PBE0-D3(BJ) structures, with shared vibrational and spin–orbit terms. CCSD(T) is in a triple-zeta basis, with MP2's correction to quadruple zeta. A member may never have been made. The check that follows covers only the members that are marked as within it. On 36 measured main-group bond enthalpies (nearly all to H, halogens or alkyls, and none of them to Ga or In), ωB97M-V is off by a mean of 10 kJ/mol (3.1%), and passes the marks that were set beforehand."], "members": [{"member": "AlCl(NMe2)2", "ωB97M-V": 521.7, "PBE0-D3(BJ)": 496.8, "r²SCAN-D4": 498.1, "ωB97M(2)": 508.3, "CCSD(T)": 504.8}, {"member": "AlCl2(NMe2)", "ωB97M-V": 505.8, "PBE0-D3(BJ)": 482.5, "r²SCAN-D4": 486.1, "ωB97M(2)": 494.0, "CCSD(T)": 492.0}, {"member": "AlCl3", "ωB97M-V": 487.8, "PBE0-D3(BJ)": 468.3, "r²SCAN-D4": 473.1, "ωB97M(2)": 479.1, "CCSD(T)": 479.2}], "agreement": {"margin": 4.0, "all methods": {"on_each_member's_sign": {"agree": 3, "disagree": 0}, "on_each_pair's_order": {"agree": 3, "disagree": 0}}, "PBE0-D3(BJ) against ωB97M-V": {"on_each_member's_sign": {"agree": 3, "disagree": 0}, "on_each_pair's_order": {"agree": 3, "disagree": 0}, "mean_difference": -22.6, "mean_absolute_difference_as_percent_of_the_mean_size": 4.5, "mean_absolute_difference_in_changes_between_members_as_percent_of_their_mean_size": 15.9}, "r²SCAN-D4 against ωB97M-V": {"on_each_member's_sign": {"agree": 3, "disagree": 0}, "on_each_pair's_order": {"agree": 3, "disagree": 0}, "mean_difference": -19.3, "mean_absolute_difference_as_percent_of_the_mean_size": 3.8, "mean_absolute_difference_in_changes_between_members_as_percent_of_their_mean_size": 26.3}, "ωB97M(2) against ωB97M-V": {"on_each_member's_sign": {"agree": 3, "disagree": 0}, "on_each_pair's_order": {"agree": 3, "disagree": 0}, "mean_difference": -11.3, "mean_absolute_difference_as_percent_of_the_mean_size": 2.2, "mean_absolute_difference_in_changes_between_members_as_percent_of_their_mean_size": 13.9}, "CCSD(T) against ωB97M-V": {"on_each_member's_sign": {"agree": 3, "disagree": 0}, "on_each_pair's_order": {"agree": 3, "disagree": 0}, "mean_difference": -13.1, "mean_absolute_difference_as_percent_of_the_mean_size": 2.6, "mean_absolute_difference_in_changes_between_members_as_percent_of_their_mean_size": 24.5}}}, {"quantity": "the length of the bond that breaks, in Å", "methods_and_checks": ["Relaxed in PBE0-D3(BJ), in the DFT code. On 33 measured gas-phase bond lengths, PBE0-D3(BJ) is off by a mean of 0.009 Å (0.5%), and passes the marks that were set beforehand."], "members": [{"member": "AlCl(NMe2)2", "PBE0-D3(BJ)": 2.104}, {"member": "AlCl2(NMe2)", "PBE0-D3(BJ)": 2.084}, {"member": "AlCl3", "PBE0-D3(BJ)": 2.068}]}]}